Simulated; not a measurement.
{"formula": "Rb2AgH3", "space_group": "Fmmm", "property": "band gap", "method": {"name": "HSE06, without phonons or spin–orbit coupling, but for the values that name the coupling", "program": "dft", "known_error": "In our tests on 80 compounds of Cu or Ag, HSE06 missed the measured gap by 0.35 eV on average, and was usually too narrow."}, "notes": ["Coordinates of k are in the reciprocal axes of the conventional cell."], "structure": {"cell": {"a": 7.921, "b": 11.763, "c": 13.28}, "sites": [["Rb", "8f", 0.25, 0.25, 0.25], ["Rb", "8g", 0.2368, 0, 0], ["Ag", "8i", 0, 0, 0.2214], ["H", "8i", 0, 0, 0.3517], ["H", "16m", 0, 0.1226, 0.1383]], "relaxed_in": "r²SCAN+rVV10", "starting_structure": "a calculated one from the Alexandria database"}, "values": {"band_gap_eV": 2.29, "gap_type": "indirect", "valence_top_at": "Γ", "conduction_bottom_at": "zone-boundary point k = (0, 1, 1)", "least_direct_gap_eV": 2.71, "least_direct_gap_at": "zone-boundary point k = (0, 1, 1)", "band_gap_with_spin_orbit_eV": 2.29}, "ground_state": {"method": "r²SCAN+rVV10", "program": "dft", "energy_above_hull_meV_per_atom": 57, "band_gap_eV": 1.62, "magnetic_order": "none"}, "notes_on_the_results": {"notes": ["Spin–orbit coupling doesn't change the gap in r²SCAN on this structure, and so is taken not to change HSE06's."]}, "run_times": {"this_property": ["HSE06 single point (12 atoms, 32 k-points): 14 s on 16 vCPUs (Intel Xeon).", "r²SCAN single point, 2 runs (12 atoms): 10 s (32 k-points) and 19 s (189 k-points) on 4 vCPUs (Intel Xeon).", "r²SCAN single point with band energies, 2 runs (12 atoms, 32 k-points): 11 s (bands at 8 k-points) and 26 s (bands at 51 k-points) on 4 vCPUs (Intel Xeon).", "r²SCAN+SOC single point with band energies (12 atoms, 32 k-points, with a search for the band edges over many further k-points): 13 s on 16 vCPUs (Intel Xeon).", "Together these used 12 vCPU-minutes.", "Of these, the runs added for a study of the band edges with spin–orbit coupling (methods run: r²SCAN, r²SCAN+SOC) used 7.9 vCPU-minutes.", "A calculation may also rest on runs that weren't added for it."]}}